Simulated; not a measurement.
{"material": "amorphous Nd₂Si₂O₇ on GaN", "family": "amorphous insulators on GaN and silicon carbide", "design": {"channel": "GaN", "host": "Si", "guest": "Nd", "share": 0.5, "nitrogen": 0}, "what": "one periodic stack of amorphous Nd₂Si₂O₇ and GaN(0001), with two interfaces", "formula": "Ga120Nd20H18N120O79Si20", "method": "Quenched from the melt with the learned potential PET-MAD, and partly relaxed in r²SCAN (our DFT code) with the channel's inner planes held. The barriers use this stack's line-up, HSE06 edges for the channel, and dielectric-dependent PBE0 edges for the vibrating glass. The channel is two mirrored halves, whose backs are capped with hydrogen and face each other across a gap.", "check_against_measurements": {"summary": "Barriers for holes were compared with 18 photoemission values from three groups, mostly of simple oxides on GaN. A change of insulator within one group's values was 0.63 eV off, against 1.03 eV for predicting no change, but among the metal oxides alone it was hardly better than predicting no change. Barriers for electrons failed the same check (1.6 eV off, no better than no change), and oxynitrides, the interface's own dipole and the other properties are unchecked.", "properties": {"barrier for holes": {"bar": "missed, with an error in a change of 0.63 eV, where 0.5 was allowed and predicting no change gives 1.03", "least_change_taken_as_resolved": "0.65 eV"}}, "failed": {"barrier for electrons": "an error in a change of 1.63 eV, against a bar of 0.50 and 1.60 for predicting no change"}}, "known_limit": "Against 12 measured cases on GaN and SiC, ten of this method's conduction edges were within about 0.8 eV, as often high as low. MgO's was about 3 eV too low, and that of an oxide of Al and Ti 1.5 eV too high. So a change in the barrier for electrons between insulators was no better than predicting none. Where our DFT code holds a lanthanide's 4f shell in the core, it uses pslibrary's PAW files with an added f projector. That projector was set by agreement with VASP, so a repeat in VASP isn't wholly independent.", "caveats": ["The learned potential treated Nd as La. DFT has Nd with its 4f shell in the core, so the edges leave out any 4f levels.", "By our own rule, a cell is partly crystallised if its cations' strongest Bragg peak is over half a perfect crystal's. Glassy ones have 0.15 to 0.4 of it, and some lie between.", "The hybrid's gaps of these glasses can miss those of real films by about 2 eV either way. Silica's is 9.9 eV against a measured 8.9 (Afanas'ev and Stesmans, 2000), and MgO's barriers on GaN are 2.3 eV for holes and 0.1 for electrons, against a measured 1.2 and 2.8 (Supardan and colleagues, 2019)."], "against_photoemission": "This very pair wasn't compared. In the check's SiO₂ on GaN, the barrier for holes is within 0.1 eV of the median of 2 series of measurements (whose values span 1.2 eV). This design may miss by another amount.", "quench_ps": 13.8, "partly_crystallised": false, "strongest_bragg_peak_of_the_cations": 0.206, "barriers_ev": {"electrons": 2.084, "holes": 1.451}, "r2scan_gap_at_one_k_point_ev": 2.36, "largest_force_left_ev_angstrom": 0.441, "structure_from_learned_potential": {"lattice_angstrom": [[9.567, 5.524, 0.0], [-9.567, 5.524, 0.0], [0.0, 0.0, 46.879]], "sites_fractional": [["Ga", 0.9945, 0.495, 0.5989], ["Ga", 0.1619, 0.8306, 0.5971], ["Ga", 0.999, 0.9971, 0.597], ["Ga", 0.1645, 0.3318, 0.5994], ["Ga", 0.3295, 0.6659, 0.598], ["Ga", 0.3354, 0.1645, 0.5962], ["Ga", 0.5002, 0.4941, 0.5977], ["Ga", 0.6576, 0.8229, 0.6002], ["Ga", 0.4971, 0.9969, 0.5992], ["Ga", 0.6676, 0.3305, 0.5967], ["Ga", 0.8309, 0.6623, 0.6008], ["Ga", 0.8305, 0.1631, 0.5963], ["N", 0.1611, 0.6616, 0.5852], ["N", 0.3307, 0.9961, 0.5843], ["N", 0.1679, 0.1675, 0.585], ["N", 0.3336, 0.4997, 0.5861], ["N", 0.497, 0.8305, 0.585], ["N", 0.501, 0.3308, 0.5838], ["N", 0.6647, 0.662, 0.5856], ["N", 0.827, 0.9928, 0.5857], ["N", 0.6616, 0.1596, 0.5841], ["N", 0.8325, 0.4993, 0.5842], ["N", 0.996, 0.8286, 0.5847], ["N", 0.9993, 0.3309, 0.5846], ["Ga", 0.1656, 0.6655, 0.5431], ["Ga", 0.3335, 0.9993, 0.5427], ["Ga", 0.1669, 0.1673, 0.543], ["Ga", 0.3335, 0.5001, 0.5435], ["Ga", 0.5003, 0.8334, 0.5433], ["Ga", 0.5007, 0.3335, 0.5424], ["Ga", 0.6672, 0.6665, 0.5436], ["Ga", 0.8318, 0.9984, 0.5433], ["Ga", 0.6654, 0.1653, 0.5427], ["Ga", 0.8337, 0.5008, 0.5431], ["Ga", 0.999, 0.8319, 0.543], ["Ga", 0.0004, 0.3336, 0.543], ["N", 0.0, 0.5, 0.5295], ["N", 0.1667, 0.8333, 0.5295], ["N", 0.0, 0.0, 0.5295], ["N", 0.1667, 0.3333, 0.5295], ["N", 0.3333, 0.6667, 0.5295], ["N", 0.3333, 0.1667, 0.5295], ["N", 0.5, 0.5, 0.5295], ["N", 0.6667, 0.8333, 0.5295], ["N", 0.5, 0.0, 0.5295], ["N", 0.6667, 0.3333, 0.5295], ["N", 0.8333, 0.6667, 0.5295], ["N", 0.8333, 0.1667, 0.5295], ["Ga", 0.0, 0.5, 0.4877], ["Ga", 0.1667, 0.8333, 0.4877], ["Ga", 0.0, 0.0, 0.4877], ["Ga", 0.1667, 0.3333, 0.4877], ["Ga", 0.3333, 0.6667, 0.4877], ["Ga", 0.3333, 0.1667, 0.4877], ["Ga", 0.5, 0.5, 0.4877], ["Ga", 0.6667, 0.8333, 0.4877], ["Ga", 0.5, 0.0, 0.4877], ["Ga", 0.6667, 0.3333, 0.4877], ["Ga", 0.8333, 0.6667, 0.4877], ["Ga", 0.8333, 0.1667, 0.4877], ["N", 0.1667, 0.6667, 0.4741], ["N", 0.3333, 1.0, 0.4741], ["N", 0.1667, 0.1667, 0.4741], ["N", 0.3333, 0.5, 0.4741], ["N", 0.5, 0.8333, 0.4741], ["N", 0.5, 0.3333, 0.4741], ["N", 0.6667, 0.6667, 0.4741], ["N", 0.8333, 1.0, 0.4741], ["N", 0.6667, 0.1667, 0.4741], ["N", 0.8333, 0.5, 0.4741], ["N", 0.0, 0.8333, 0.4741], ["N", 1.0, 0.3333, 0.4741], ["Ga", 0.1667, 0.6667, 0.4323], ["Ga", 0.3333, 1.0, 0.4323], ["Ga", 0.1667, 0.1667, 0.4323], ["Ga", 0.3333, 0.5, 0.4323], ["Ga", 0.5, 0.8333, 0.4323], ["Ga", 0.5, 0.3333, 0.4323], ["Ga", 0.6667, 0.6667, 0.4323], ["Ga", 0.8333, 1.0, 0.4323], ["Ga", 0.6667, 0.1667, 0.4323], ["Ga", 0.8333, 0.5, 0.4323], ["Ga", 0.0, 0.8333, 0.4323], ["Ga", 1.0, 0.3333, 0.4323], ["N", 0.0, 0.5, 0.4187], ["N", 0.1667, 0.8333, 0.4187], ["N", 0.0, 0.0, 0.4187], ["N", 0.1667, 0.3333, 0.4187], ["N", 0.3333, 0.6667, 0.4187], ["N", 0.3333, 0.1667, 0.4187], ["N", 0.5, 0.5, 0.4187], ["N", 0.6667, 0.8333, 0.4187], ["N", 0.5, 0.0, 0.4187], ["N", 0.6667, 0.3333, 0.4187], ["N", 0.8333, 0.6667, 0.4187], ["N", 0.8333, 0.1667, 0.4187], ["Ga", 0.0, 0.5, 0.3769], ["Ga", 0.1667, 0.8333, 0.3769], ["Ga", 0.0, 0.0, 0.3769], ["Ga", 0.1667, 0.3333, 0.3769], ["Ga", 0.3333, 0.6667, 0.3769], ["Ga", 0.3333, 0.1667, 0.3769], ["Ga", 0.5, 0.5, 0.3769], ["Ga", 0.6667, 0.8333, 0.3769], ["Ga", 0.5, 0.0, 0.3769], ["Ga", 0.6667, 0.3333, 0.3769], ["Ga", 0.8333, 0.6667, 0.3769], ["Ga", 0.8333, 0.1667, 0.3769], ["N", 0.1667, 0.6667, 0.3632], ["N", 0.3333, 1.0, 0.3632], ["N", 0.1667, 0.1667, 0.3632], ["N", 0.3333, 0.5, 0.3632], ["N", 0.5, 0.8333, 0.3632], ["N", 0.5, 0.3333, 0.3632], ["N", 0.6667, 0.6667, 0.3632], ["N", 0.8333, 1.0, 0.3632], ["N", 0.6667, 0.1667, 0.3632], ["N", 0.8333, 0.5, 0.3632], ["N", 0.0, 0.8333, 0.3632], ["N", 1.0, 0.3333, 0.3632], ["H", 0.3333, 1.0, 0.3415], ["H", 0.1667, 0.1667, 0.3415], ["H", 0.3333, 0.5, 0.3415], ["H", 0.5, 0.8333, 0.3415], ["H", 0.6667, 0.6667, 0.3415], ["H", 0.6667, 0.1667, 0.3415], ["H", 0.8333, 0.5, 0.3415], ["H", 0.0, 0.8333, 0.3415], ["H", 1.0, 0.3333, 0.3415], ["Ga", 0.0058, 0.4968, 0.0017], ["Ga", 0.1668, 0.8302, 0.0004], ["Ga", 0.0, 0.9947, 0.0033], ["Ga", 0.1733, 0.3216, 0.9988], ["Ga", 0.3376, 0.6666, 0.9977], ["Ga", 0.346, 0.1677, 0.9989], ["Ga", 0.5041, 0.5001, 0.0015], ["Ga", 0.6694, 0.8303, 0.0002], ["Ga", 0.5045, 0.9984, 0.0031], ["Ga", 0.674, 0.3342, 0.0027], ["Ga", 0.836, 0.6655, 0.0007], ["Ga", 0.8369, 0.1651, 0.0], ["N", 0.1709, 0.6653, 0.0134], ["N", 0.3348, 0.9974, 0.0135], ["N", 0.1755, 0.1603, 0.0142], ["N", 0.333, 0.4957, 0.0121], ["N", 0.503, 0.8302, 0.0136], ["N", 0.5063, 0.3345, 0.0141], ["N", 0.6693, 0.666, 0.015], ["N", 0.8319, 0.998, 0.0141], ["N", 0.672, 0.167, 0.0152], ["N", 0.8392, 0.5003, 0.0142], ["N", 0.0011, 0.8286, 0.0147], ["N", 0.0089, 0.3286, 0.0132], ["Ga", 0.1679, 0.6668, 0.0552], ["Ga", 0.3328, 0.0, 0.0554], ["Ga", 0.1685, 0.1667, 0.0556], ["Ga", 0.3327, 0.4996, 0.0547], ["Ga", 0.5002, 0.8321, 0.0554], ["Ga", 0.5003, 0.3333, 0.0558], ["Ga", 0.6672, 0.667, 0.0559], ["Ga", 0.8321, 0.9996, 0.0557], ["Ga", 0.6679, 0.1668, 0.0563], ["Ga", 0.8342, 0.5006, 0.0559], ["Ga", 0.0001, 0.8322, 0.056], ["Ga", 0.0015, 0.3322, 0.0552], ["N", 0.0, 0.5, 0.0691], ["N", 0.1667, 0.8333, 0.0691], ["N", 0.0, 0.0, 0.0691], ["N", 0.1667, 0.3333, 0.0691], ["N", 0.3333, 0.6667, 0.0691], ["N", 0.3333, 0.1667, 0.0691], ["N", 0.5, 0.5, 0.0691], ["N", 0.6667, 0.8333, 0.0691], ["N", 0.5, 0.0, 0.0691], ["N", 0.6667, 0.3333, 0.0691], ["N", 0.8333, 0.6667, 0.0691], ["N", 0.8333, 0.1667, 0.0691], ["Ga", 0.0, 0.5, 0.1108], ["Ga", 0.1667, 0.8333, 0.1108], ["Ga", 0.0, 0.0, 0.1108], ["Ga", 0.1667, 0.3333, 0.1108], ["Ga", 0.3333, 0.6667, 0.1108], ["Ga", 0.3333, 0.1667, 0.1108], ["Ga", 0.5, 0.5, 0.1108], ["Ga", 0.6667, 0.8333, 0.1108], ["Ga", 0.5, 0.0, 0.1108], ["Ga", 0.6667, 0.3333, 0.1108], ["Ga", 0.8333, 0.6667, 0.1108], ["Ga", 0.8333, 0.1667, 0.1108], ["N", 0.1667, 0.6667, 0.1245], ["N", 0.3333, 1.0, 0.1245], ["N", 0.1667, 0.1667, 0.1245], ["N", 0.3333, 0.5, 0.1245], ["N", 0.5, 0.8333, 0.1245], ["N", 0.5, 0.3333, 0.1245], ["N", 0.6667, 0.6667, 0.1245], ["N", 0.8333, 1.0, 0.1245], ["N", 0.6667, 0.1667, 0.1245], ["N", 0.8333, 0.5, 0.1245], ["N", 0.0, 0.8333, 0.1245], ["N", 1.0, 0.3333, 0.1245], ["Ga", 0.1667, 0.6667, 0.1662], ["Ga", 0.3333, 1.0, 0.1662], ["Ga", 0.1667, 0.1667, 0.1662], ["Ga", 0.3333, 0.5, 0.1662], ["Ga", 0.5, 0.8333, 0.1662], ["Ga", 0.5, 0.3333, 0.1662], ["Ga", 0.6667, 0.6667, 0.1662], ["Ga", 0.8333, 1.0, 0.1662], ["Ga", 0.6667, 0.1667, 0.1662], ["Ga", 0.8333, 0.5, 0.1662], ["Ga", 0.0, 0.8333, 0.1662], ["Ga", 1.0, 0.3333, 0.1662], ["N", 0.0, 0.5, 0.1799], ["N", 0.1667, 0.8333, 0.1799], ["N", 0.0, 0.0, 0.1799], ["N", 0.1667, 0.3333, 0.1799], ["N", 0.3333, 0.6667, 0.1799], ["N", 0.3333, 0.1667, 0.1799], ["N", 0.5, 0.5, 0.1799], ["N", 0.6667, 0.8333, 0.1799], ["N", 0.5, 0.0, 0.1799], ["N", 0.6667, 0.3333, 0.1799], ["N", 0.8333, 0.6667, 0.1799], ["N", 0.8333, 0.1667, 0.1799], ["Ga", 0.0, 0.5, 0.2216], ["Ga", 0.1667, 0.8333, 0.2216], ["Ga", 0.0, 0.0, 0.2216], ["Ga", 0.1667, 0.3333, 0.2216], ["Ga", 0.3333, 0.6667, 0.2216], ["Ga", 0.3333, 0.1667, 0.2216], ["Ga", 0.5, 0.5, 0.2216], ["Ga", 0.6667, 0.8333, 0.2216], ["Ga", 0.5, 0.0, 0.2216], ["Ga", 0.6667, 0.3333, 0.2216], ["Ga", 0.8333, 0.6667, 0.2216], ["Ga", 0.8333, 0.1667, 0.2216], ["N", 0.1667, 0.6667, 0.2353], ["N", 0.3333, 1.0, 0.2353], ["N", 0.1667, 0.1667, 0.2353], ["N", 0.3333, 0.5, 0.2353], ["N", 0.5, 0.8333, 0.2353], ["N", 0.5, 0.3333, 0.2353], ["N", 0.6667, 0.6667, 0.2353], ["N", 0.8333, 1.0, 0.2353], ["N", 0.6667, 0.1667, 0.2353], ["N", 0.8333, 0.5, 0.2353], ["N", 0.0, 0.8333, 0.2353], ["N", 1.0, 0.3333, 0.2353], ["H", 0.3333, 1.0, 0.257], ["H", 0.1667, 0.1667, 0.257], ["H", 0.3333, 0.5, 0.257], ["H", 0.5, 0.8333, 0.257], ["H", 0.6667, 0.6667, 0.257], ["H", 0.6667, 0.1667, 0.257], ["H", 0.8333, 0.5, 0.257], ["H", 0.0, 0.8333, 0.257], ["H", 1.0, 0.3333, 0.257], ["O", 0.0278, 0.1613, 0.9199], ["Nd", 0.1812, 0.6224, 0.9255], ["O", 0.8574, 0.8503, 0.7423], ["O", 0.0364, 0.1718, 0.6819], ["O", 0.8268, 0.179, 0.6363], ["O", 0.1353, 0.4642, 0.7792], ["O", 0.2134, 0.2615, 0.761], ["O", 0.6434, 0.6356, 0.9163], ["O", 0.8395, 0.1913, 0.961], ["O", 0.1725, 0.0379, 0.9287], ["O", 0.2968, 0.8295, 0.6837], ["O", 0.2, 0.2655, 0.9605], ["Si", 0.9458, 0.1172, 0.8902], ["Nd", 0.3798, 0.396, 0.9182], ["Si", 0.8096, 0.4344, 0.8104], ["O", 0.3098, 0.9038, 0.917], ["O", 0.8643, 0.3607, 0.9151], ["O", 0.6994, 0.4726, 0.881], ["Nd", 0.5515, 0.9004, 0.9242], ["Nd", 0.8939, 0.5946, 0.677], ["O", 0.9784, 0.7148, 0.7257], ["Nd", 0.289, 0.1101, 0.7557], ["O", 0.7797, 0.3131, 0.7868], ["Si", 0.4884, 0.988, 0.8329], ["O", 0.4182, 0.1958, 0.9606], ["O", 0.8045, 0.6601, 0.9622], ["Nd", 0.4626, 0.3469, 0.8373], ["Si", 0.5058, 0.63, 0.7928], ["Nd", 0.4529, 0.6203, 0.6682], ["O", 0.685, 0.3171, 0.6353], ["Si", 0.9734, 0.8575, 0.7201], ["O", 0.2229, 0.696, 0.7358], ["Nd", 0.2404, 0.0263, 0.8741], ["O", 0.3538, 0.2535, 0.8824], ["O", 0.1411, 0.8131, 0.9616], ["O", 0.5719, 0.0592, 0.803], ["O", 0.2399, 0.1225, 0.8193], ["O", 0.2026, 0.4316, 0.9035], ["O", 0.1126, 0.5576, 0.8723], ["Si", 0.1644, 0.3159, 0.6712], ["O", 0.0862, 0.8588, 0.8396], ["O", 0.182, 0.8371, 0.6375], ["O", 0.6972, 0.9974, 0.7032], ["O", 0.7778, 0.0341, 0.8937], ["Nd", 0.2774, 0.4849, 0.74], ["O", 0.8446, 0.4013, 0.8417], ["O", 0.8329, 0.6546, 0.6393], ["O", 0.7243, 0.4896, 0.7176], ["O", 0.1305, 0.9926, 0.7204], ["O", 0.4452, 0.736, 0.7109], ["Nd", 0.1556, 0.0165, 0.6679], ["Nd", 0.3943, 0.6725, 0.8533], ["O", 0.6917, 0.3126, 0.9612], ["Nd", 0.1944, 0.6991, 0.7849], ["O", 0.4905, 0.4576, 0.6381], ["O", 0.4717, 0.1103, 0.8495], ["Nd", 0.7212, 0.2314, 0.8773], ["Si", 0.6625, 0.597, 0.883], ["O", 0.5672, 0.1508, 0.9163], ["O", 0.96, 0.4635, 0.6383], ["O", 0.4645, 0.9674, 0.6386], ["Si", 0.4347, 0.3118, 0.6554], ["Si", 0.3475, 0.8089, 0.716], ["O", 0.0071, 0.0036, 0.6356], ["Nd", 0.949, 0.6416, 0.8642], ["O", 0.5255, 0.028, 0.9641], ["Si", 0.0924, 0.1138, 0.945], ["O", 0.982, 0.4727, 0.9625], ["Nd", 0.6454, 0.8606, 0.7433], ["Nd", 0.8052, 0.6191, 0.7613], ["O", 0.054, 0.7745, 0.9072], ["Nd", 0.8183, 0.9869, 0.6642], ["Si", 0.6677, 0.6588, 0.9507], ["O", 0.1567, 0.903, 0.7845], ["O", 0.6732, 0.4532, 0.8097], ["Si", 0.1103, 0.9604, 0.8121], ["O", 0.5422, 0.3244, 0.6805], ["O", 0.4989, 0.2716, 0.7343], ["O", 0.4069, 0.7175, 0.8995], ["O", 0.9815, 0.9968, 0.9651], ["O", 0.9226, 0.848, 0.6871], ["O", 0.6178, 0.6453, 0.7687], ["Si", 0.3214, 0.834, 0.649], ["O", 0.6595, 0.7985, 0.9601], ["O", 0.9724, 0.264, 0.874], ["Si", 0.8506, 0.3333, 0.9484], ["O", 0.4342, 0.9621, 0.7306], ["O", 0.5054, 0.5384, 0.8706], ["O", 0.8173, 0.3242, 0.6824], ["O", 0.5246, 0.5183, 0.962], ["O", 0.4189, 0.6918, 0.7756], ["O", 0.8397, 0.133, 0.8116], ["Si", 0.5402, 0.1686, 0.9491], ["Si", 0.8206, 0.3154, 0.648], ["O", 0.6301, 0.7955, 0.6394], ["O", 0.7275, 0.094, 0.7584], ["O", 0.0059, 0.0435, 0.8698], ["O", 0.3455, 0.8404, 0.8271], ["O", 0.3669, 0.1726, 0.636], ["O", 0.2105, 0.4141, 0.8463], ["O", 0.2145, 0.4539, 0.6906], ["O", 0.9743, 0.9749, 0.8059], ["O", 0.7846, 0.7307, 0.867], ["O", 0.9407, 0.5837, 0.7995], ["Nd", 0.1072, 0.2711, 0.8028], ["O", 0.3181, 0.6908, 0.6384], ["Si", 0.1658, 0.8836, 0.9307], ["Si", 0.1203, 0.4131, 0.8734], ["Si", 0.7327, 0.1478, 0.7906], ["O", 0.3437, 0.6828, 0.9592], ["O", 0.2971, 0.28, 0.6751], ["O", 0.5868, 0.7337, 0.8195], ["Si", 0.5565, 0.4017, 0.712], ["Nd", 0.7941, 0.9215, 0.8393], ["O", 0.4043, 0.4731, 0.8044], ["Nd", 0.6561, 0.1705, 0.7163], ["O", 0.1771, 0.3601, 0.6381], ["O", 0.4895, 0.5014, 0.7109], ["O", 0.5839, 0.9515, 0.8538]]}, "structure_after_r2scan": {"lattice_angstrom": [[9.567, 5.524, 0.0], [-9.567, 5.524, 0.0], [0.0, 0.0, 46.879]], "sites_fractional": [["Ga", 0.9941, 0.4976, 0.6], ["Ga", 0.1625, 0.8348, 0.5975], ["Ga", 0.9989, 0.0003, 0.5974], ["Ga", 0.1654, 0.3343, 0.5997], ["Ga", 0.3296, 0.6696, 0.5986], ["Ga", 0.3376, 0.1682, 0.5973], ["Ga", 0.5002, 0.498, 0.5979], ["Ga", 0.6591, 0.8268, 0.6013], ["Ga", 0.4987, 0.0001, 0.5987], ["Ga", 0.6679, 0.3334, 0.5972], ["Ga", 0.8308, 0.6638, 0.6022], ["Ga", 0.8311, 0.1668, 0.5975], ["N", 0.1611, 0.6646, 0.5858], ["N", 0.3319, 0.0001, 0.5842], ["N", 0.17, 0.1704, 0.5851], ["N", 0.3336, 0.5034, 0.586], ["N", 0.4977, 0.8325, 0.5851], ["N", 0.5018, 0.3343, 0.5841], ["N", 0.6657, 0.6656, 0.586], ["N", 0.8271, 0.9968, 0.5859], ["N", 0.6635, 0.1634, 0.5841], ["N", 0.8329, 0.5016, 0.5846], ["N", 0.9957, 0.831, 0.5851], ["N", 0.9996, 0.3336, 0.5852], ["Ga", 0.1654, 0.6657, 0.5436], ["Ga", 0.3335, 0.0001, 0.5429], ["Ga", 0.1673, 0.1677, 0.5434], ["Ga", 0.3335, 0.5007, 0.5437], ["Ga", 0.5004, 0.8334, 0.5436], ["Ga", 0.5007, 0.3338, 0.5427], ["Ga", 0.6676, 0.6672, 0.5441], ["Ga", 0.8315, 0.999, 0.5438], ["Ga", 0.6659, 0.1659, 0.5429], ["Ga", 0.8339, 0.5013, 0.5435], ["Ga", 0.9986, 0.832, 0.5435], ["Ga", 0.0002, 0.3339, 0.5435], ["N", 0.0, 0.5, 0.5295], ["N", 0.1667, 0.8333, 0.5295], ["N", 0.0, 0.0, 0.5295], ["N", 0.1667, 0.3333, 0.5295], ["N", 0.3333, 0.6667, 0.5295], ["N", 0.3333, 0.1667, 0.5295], ["N", 0.5, 0.5, 0.5295], ["N", 0.6667, 0.8333, 0.5295], ["N", 0.5, 0.0, 0.5295], ["N", 0.6667, 0.3333, 0.5295], ["N", 0.8333, 0.6667, 0.5295], ["N", 0.8333, 0.1667, 0.5295], ["Ga", 0.0, 0.5, 0.4877], ["Ga", 0.1667, 0.8333, 0.4877], ["Ga", 0.0, 0.0, 0.4877], ["Ga", 0.1667, 0.3333, 0.4877], ["Ga", 0.3333, 0.6667, 0.4877], ["Ga", 0.3333, 0.1667, 0.4877], ["Ga", 0.5, 0.5, 0.4877], ["Ga", 0.6667, 0.8333, 0.4877], ["Ga", 0.5, 0.0, 0.4877], ["Ga", 0.6667, 0.3333, 0.4877], ["Ga", 0.8333, 0.6667, 0.4877], ["Ga", 0.8333, 0.1667, 0.4877], ["N", 0.1667, 0.6667, 0.4741], ["N", 0.3333, 1.0, 0.4741], ["N", 0.1667, 0.1667, 0.4741], ["N", 0.3333, 0.5, 0.4741], ["N", 0.5, 0.8333, 0.4741], ["N", 0.5, 0.3333, 0.4741], ["N", 0.6667, 0.6667, 0.4741], ["N", 0.8333, 1.0, 0.4741], ["N", 0.6667, 0.1667, 0.4741], ["N", 0.8333, 0.5, 0.4741], ["N", 0.0, 0.8333, 0.4741], ["N", 1.0, 0.3333, 0.4741], ["Ga", 0.1667, 0.6667, 0.4323], ["Ga", 0.3333, 1.0, 0.4323], ["Ga", 0.1667, 0.1667, 0.4323], ["Ga", 0.3333, 0.5, 0.4323], ["Ga", 0.5, 0.8333, 0.4323], ["Ga", 0.5, 0.3333, 0.4323], ["Ga", 0.6667, 0.6667, 0.4323], ["Ga", 0.8333, 1.0, 0.4323], ["Ga", 0.6667, 0.1667, 0.4323], ["Ga", 0.8333, 0.5, 0.4323], ["Ga", 0.0, 0.8333, 0.4323], ["Ga", 1.0, 0.3333, 0.4323], ["N", 0.0, 0.5, 0.4187], ["N", 0.1667, 0.8333, 0.4187], ["N", 0.0, 0.0, 0.4187], ["N", 0.1667, 0.3333, 0.4187], ["N", 0.3333, 0.6667, 0.4187], ["N", 0.3333, 0.1667, 0.4187], ["N", 0.5, 0.5, 0.4187], ["N", 0.6667, 0.8333, 0.4187], ["N", 0.5, 0.0, 0.4187], ["N", 0.6667, 0.3333, 0.4187], ["N", 0.8333, 0.6667, 0.4187], ["N", 0.8333, 0.1667, 0.4187], ["Ga", 0.0, 0.5, 0.3769], ["Ga", 0.1667, 0.8333, 0.3769], ["Ga", 0.0, 0.0, 0.3769], ["Ga", 0.1667, 0.3333, 0.3769], ["Ga", 0.3333, 0.6667, 0.3769], ["Ga", 0.3333, 0.1667, 0.3769], ["Ga", 0.5, 0.5, 0.3769], ["Ga", 0.6667, 0.8333, 0.3769], ["Ga", 0.5, 0.0, 0.3769], ["Ga", 0.6667, 0.3333, 0.3769], ["Ga", 0.8333, 0.6667, 0.3769], ["Ga", 0.8333, 0.1667, 0.3769], ["N", 0.1667, 0.6667, 0.3632], ["N", 0.3333, 1.0, 0.3632], ["N", 0.1667, 0.1667, 0.3632], ["N", 0.3333, 0.5, 0.3632], ["N", 0.5, 0.8333, 0.3632], ["N", 0.5, 0.3333, 0.3632], ["N", 0.6667, 0.6667, 0.3632], ["N", 0.8333, 1.0, 0.3632], ["N", 0.6667, 0.1667, 0.3632], ["N", 0.8333, 0.5, 0.3632], ["N", 0.0, 0.8333, 0.3632], ["N", 1.0, 0.3333, 0.3632], ["H", 0.3333, 1.0, 0.3415], ["H", 0.1667, 0.1667, 0.3415], ["H", 0.3333, 0.5, 0.3415], ["H", 0.5, 0.8333, 0.3415], ["H", 0.6667, 0.6667, 0.3415], ["H", 0.6667, 0.1667, 0.3415], ["H", 0.8333, 0.5, 0.3415], ["H", 0.0, 0.8333, 0.3415], ["H", 1.0, 0.3333, 0.3415], ["Ga", 0.0052, 0.5011, 0.0011], ["Ga", 0.167, 0.8352, 0.999], ["Ga", 0.0016, 0.9999, 0.0015], ["Ga", 0.175, 0.327, 0.9972], ["Ga", 0.3339, 0.6656, 0.9967], ["Ga", 0.3453, 0.1692, 0.9988], ["Ga", 0.5036, 0.5036, 0.9997], ["Ga", 0.6684, 0.8347, 0.9992], ["Ga", 0.5047, 0.0005, 0.0011], ["Ga", 0.6726, 0.3364, 0.0024], ["Ga", 0.8349, 0.6688, 0.0001], ["Ga", 0.8381, 0.1704, 0.9991], ["N", 0.1697, 0.6698, 0.0128], ["N", 0.336, 0.9992, 0.0131], ["N", 0.176, 0.1651, 0.0134], ["N", 0.334, 0.4983, 0.0119], ["N", 0.5007, 0.8317, 0.0127], ["N", 0.5061, 0.3385, 0.0135], ["N", 0.6682, 0.6693, 0.0143], ["N", 0.8334, 0.0023, 0.0132], ["N", 0.6714, 0.1689, 0.0146], ["N", 0.8378, 0.503, 0.0139], ["N", 0.0014, 0.8331, 0.0138], ["N", 0.0101, 0.3337, 0.0126], ["Ga", 0.1679, 0.6678, 0.0547], ["Ga", 0.3331, 0.9999, 0.055], ["Ga", 0.1685, 0.1674, 0.0551], ["Ga", 0.3328, 0.4996, 0.0543], ["Ga", 0.4998, 0.8323, 0.0547], ["Ga", 0.5003, 0.3343, 0.0554], ["Ga", 0.6666, 0.6671, 0.0554], ["Ga", 0.8324, 0.0001, 0.0551], ["Ga", 0.6676, 0.1667, 0.0558], ["Ga", 0.8341, 0.501, 0.0557], ["Ga", 0.0003, 0.833, 0.0554], ["Ga", 0.002, 0.3329, 0.0548], ["N", 0.0, 0.5, 0.0691], ["N", 0.1667, 0.8333, 0.0691], ["N", 0.0, 0.0, 0.0691], ["N", 0.1667, 0.3333, 0.0691], ["N", 0.3333, 0.6667, 0.0691], ["N", 0.3333, 0.1667, 0.0691], ["N", 0.5, 0.5, 0.0691], ["N", 0.6667, 0.8333, 0.0691], ["N", 0.5, 0.0, 0.0691], ["N", 0.6667, 0.3333, 0.0691], ["N", 0.8333, 0.6667, 0.0691], ["N", 0.8333, 0.1667, 0.0691], ["Ga", 0.0, 0.5, 0.1108], ["Ga", 0.1667, 0.8333, 0.1108], ["Ga", 0.0, 0.0, 0.1108], ["Ga", 0.1667, 0.3333, 0.1108], ["Ga", 0.3333, 0.6667, 0.1108], ["Ga", 0.3333, 0.1667, 0.1108], ["Ga", 0.5, 0.5, 0.1108], ["Ga", 0.6667, 0.8333, 0.1108], ["Ga", 0.5, 0.0, 0.1108], ["Ga", 0.6667, 0.3333, 0.1108], ["Ga", 0.8333, 0.6667, 0.1108], ["Ga", 0.8333, 0.1667, 0.1108], ["N", 0.1667, 0.6667, 0.1245], ["N", 0.3333, 1.0, 0.1245], ["N", 0.1667, 0.1667, 0.1245], ["N", 0.3333, 0.5, 0.1245], ["N", 0.5, 0.8333, 0.1245], ["N", 0.5, 0.3333, 0.1245], ["N", 0.6667, 0.6667, 0.1245], ["N", 0.8333, 1.0, 0.1245], ["N", 0.6667, 0.1667, 0.1245], ["N", 0.8333, 0.5, 0.1245], ["N", 0.0, 0.8333, 0.1245], ["N", 1.0, 0.3333, 0.1245], ["Ga", 0.1667, 0.6667, 0.1662], ["Ga", 0.3333, 1.0, 0.1662], ["Ga", 0.1667, 0.1667, 0.1662], ["Ga", 0.3333, 0.5, 0.1662], ["Ga", 0.5, 0.8333, 0.1662], ["Ga", 0.5, 0.3333, 0.1662], ["Ga", 0.6667, 0.6667, 0.1662], ["Ga", 0.8333, 1.0, 0.1662], ["Ga", 0.6667, 0.1667, 0.1662], ["Ga", 0.8333, 0.5, 0.1662], ["Ga", 0.0, 0.8333, 0.1662], ["Ga", 1.0, 0.3333, 0.1662], ["N", 0.0, 0.5, 0.1799], ["N", 0.1667, 0.8333, 0.1799], ["N", 0.0, 0.0, 0.1799], ["N", 0.1667, 0.3333, 0.1799], ["N", 0.3333, 0.6667, 0.1799], ["N", 0.3333, 0.1667, 0.1799], ["N", 0.5, 0.5, 0.1799], ["N", 0.6667, 0.8333, 0.1799], ["N", 0.5, 0.0, 0.1799], ["N", 0.6667, 0.3333, 0.1799], ["N", 0.8333, 0.6667, 0.1799], ["N", 0.8333, 0.1667, 0.1799], ["Ga", 0.0, 0.5, 0.2216], ["Ga", 0.1667, 0.8333, 0.2216], ["Ga", 0.0, 0.0, 0.2216], ["Ga", 0.1667, 0.3333, 0.2216], ["Ga", 0.3333, 0.6667, 0.2216], ["Ga", 0.3333, 0.1667, 0.2216], ["Ga", 0.5, 0.5, 0.2216], ["Ga", 0.6667, 0.8333, 0.2216], ["Ga", 0.5, 0.0, 0.2216], ["Ga", 0.6667, 0.3333, 0.2216], ["Ga", 0.8333, 0.6667, 0.2216], ["Ga", 0.8333, 0.1667, 0.2216], ["N", 0.1667, 0.6667, 0.2353], ["N", 0.3333, 1.0, 0.2353], ["N", 0.1667, 0.1667, 0.2353], ["N", 0.3333, 0.5, 0.2353], ["N", 0.5, 0.8333, 0.2353], ["N", 0.5, 0.3333, 0.2353], ["N", 0.6667, 0.6667, 0.2353], ["N", 0.8333, 1.0, 0.2353], ["N", 0.6667, 0.1667, 0.2353], ["N", 0.8333, 0.5, 0.2353], ["N", 0.0, 0.8333, 0.2353], ["N", 1.0, 0.3333, 0.2353], ["H", 0.3333, 1.0, 0.257], ["H", 0.1667, 0.1667, 0.257], ["H", 0.3333, 0.5, 0.257], ["H", 0.5, 0.8333, 0.257], ["H", 0.6667, 0.6667, 0.257], ["H", 0.6667, 0.1667, 0.257], ["H", 0.8333, 0.5, 0.257], ["H", 0.0, 0.8333, 0.257], ["H", 1.0, 0.3333, 0.257], ["O", 0.0223, 0.1643, 0.9176], ["Nd", 0.164, 0.6376, 0.926], ["O", 0.866, 0.8829, 0.7409], ["O", 0.0407, 0.1807, 0.6818], ["O", 0.8248, 0.1851, 0.6377], ["O", 0.1481, 0.5008, 0.7789], ["O", 0.2228, 0.3026, 0.7602], ["O", 0.6538, 0.658, 0.9153], ["O", 0.8478, 0.208, 0.9604], ["O", 0.183, 0.0583, 0.9249], ["O", 0.3064, 0.8531, 0.6834], ["O", 0.2044, 0.2844, 0.9582], ["Si", 0.9493, 0.1429, 0.8873], ["Nd", 0.3839, 0.4732, 0.9145], ["Si", 0.8272, 0.4595, 0.81], ["O", 0.3165, 0.9095, 0.9166], ["O", 0.8587, 0.3729, 0.9147], ["O", 0.7024, 0.5069, 0.8749], ["Nd", 0.538, 0.9187, 0.9172], ["Nd", 0.8707, 0.5905, 0.6812], ["O", 0.9734, 0.7305, 0.7256], ["Nd", 0.272, 0.1347, 0.7556], ["O", 0.8082, 0.3369, 0.7878], ["Si", 0.4856, 0.015, 0.8354], ["O", 0.4131, 0.187, 0.9613], ["O", 0.8055, 0.6704, 0.9617], ["Nd", 0.5031, 0.4002, 0.8392], ["Si", 0.5159, 0.6655, 0.7936], ["Nd", 0.4534, 0.6293, 0.6682], ["O", 0.6802, 0.3185, 0.6356], ["Si", 0.9748, 0.8754, 0.7187], ["O", 0.2319, 0.7126, 0.7335], ["Nd", 0.2315, 0.079, 0.872], ["O", 0.3581, 0.3083, 0.8808], ["O", 0.1465, 0.8328, 0.9596], ["O", 0.6194, 0.1002, 0.8134], ["O", 0.1939, 0.1276, 0.8115], ["O", 0.1702, 0.443, 0.9058], ["O", 0.1059, 0.5881, 0.8738], ["Si", 0.1689, 0.3252, 0.6714], ["O", 0.1155, 0.8897, 0.8395], ["O", 0.1885, 0.8536, 0.6375], ["O", 0.7112, 0.0257, 0.704], ["O", 0.7807, 0.056, 0.8886], ["Nd", 0.2837, 0.5146, 0.7382], ["O", 0.8453, 0.4218, 0.8424], ["O", 0.8289, 0.6534, 0.6404], ["O", 0.7193, 0.5057, 0.7234], ["O", 0.1345, 0.0087, 0.7185], ["O", 0.4571, 0.7545, 0.7088], ["Nd", 0.1561, 0.0298, 0.6674], ["Nd", 0.3943, 0.7001, 0.852], ["O", 0.6886, 0.3173, 0.9608], ["Nd", 0.2119, 0.7296, 0.7821], ["O", 0.4865, 0.4678, 0.6382], ["O", 0.4519, 0.1374, 0.8464], ["Nd", 0.7261, 0.2486, 0.8767], ["Si", 0.6782, 0.6375, 0.8815], ["O", 0.5657, 0.1627, 0.915], ["O", 0.9569, 0.4682, 0.6392], ["O", 0.4698, 0.9768, 0.6376], ["Si", 0.4406, 0.3256, 0.6564], ["Si", 0.3597, 0.8277, 0.7147], ["O", 0.0053, 0.0149, 0.6355], ["Nd", 0.9598, 0.6747, 0.8605], ["O", 0.5334, 0.0315, 0.9619], ["Si", 0.1024, 0.1332, 0.9425], ["O", 0.9773, 0.4879, 0.9618], ["Nd", 0.6497, 0.8808, 0.7426], ["Nd", 0.8362, 0.6801, 0.7676], ["O", 0.0606, 0.7949, 0.9052], ["Nd", 0.8221, 0.0005, 0.6655], ["Si", 0.671, 0.6734, 0.95], ["O", 0.1488, 0.9102, 0.781], ["O", 0.6935, 0.4826, 0.8065], ["Si", 0.0957, 0.9555, 0.8096], ["O", 0.5575, 0.3619, 0.6813], ["O", 0.4846, 0.2729, 0.7333], ["O", 0.4021, 0.7025, 0.9005], ["O", 0.9972, 0.0138, 0.9633], ["O", 0.9226, 0.8621, 0.6858], ["O", 0.6366, 0.6839, 0.7717], ["Si", 0.3263, 0.8475, 0.649], ["O", 0.6596, 0.8106, 0.9592], ["O", 0.9693, 0.2892, 0.8721], ["Si", 0.8487, 0.3447, 0.948], ["O", 0.4511, 0.9752, 0.7308], ["O", 0.5254, 0.5903, 0.8679], ["O", 0.8111, 0.3375, 0.6837], ["O", 0.5251, 0.5306, 0.9598], ["O", 0.4276, 0.7145, 0.7731], ["O", 0.8799, 0.155, 0.8084], ["Si", 0.539, 0.1721, 0.9483], ["Si", 0.8172, 0.3225, 0.6494], ["O", 0.6354, 0.8074, 0.6406], ["O", 0.7172, 0.1019, 0.7616], ["O", 0.0158, 0.0802, 0.8652], ["O", 0.3627, 0.8686, 0.8222], ["O", 0.3723, 0.1839, 0.6372], ["O", 0.212, 0.4581, 0.8477], ["O", 0.2204, 0.4669, 0.6896], ["O", 0.9277, 0.8935, 0.8058], ["O", 0.8059, 0.7736, 0.8674], ["O", 0.9632, 0.6133, 0.8023], ["Nd", 0.1347, 0.3229, 0.8032], ["O", 0.3215, 0.7014, 0.6392], ["Si", 0.1744, 0.9031, 0.9282], ["Si", 0.1117, 0.4434, 0.874], ["Si", 0.7582, 0.1721, 0.7928], ["O", 0.3208, 0.6591, 0.9584], ["O", 0.3006, 0.2877, 0.6758], ["O", 0.5858, 0.779, 0.8197], ["Si", 0.555, 0.4185, 0.715], ["Nd", 0.802, 0.9438, 0.8369], ["O", 0.42, 0.5124, 0.8083], ["Nd", 0.6596, 0.1868, 0.7199], ["O", 0.1802, 0.3662, 0.638], ["O", 0.4845, 0.5159, 0.7131], ["O", 0.549, 0.9699, 0.8626]]}, "definitions": "The barrier for holes is the channel's valence edge less the insulator's, and that for electrons is the insulator's conduction edge less the channel's. By our own rule, the glass's valence edge passes over one filled level for every 20 anions, which in oxides usually puts it 0.2 to 0.7 eV under the highest, and with nitrogen can put it further. Its conduction edge passes over up to as many empty levels that are spread over fewer than ten atoms.", "run_times": ["r²SCAN and HSE06 on the channel's crystal in our DFT code (4 atoms): 11 s on 16 vCPUs (Intel Xeon).", "melt, quench and vibrations of the glass with PET-MAD, 6 runs (99 atoms): 1,930 to 2,028 s each on 4 vCPUs (AMD EPYC).", "r²SCAN relaxation of the glass in our DFT code, 6 runs (99 atoms): 196 to 910 s each on 16 vCPUs (Intel Xeon).", "levels of the glass in our DFT code, once with HSE06 and twice with dielectric-dependent PBE0, 6 runs (99 atoms): 244 to 533 s each on 16 vCPUs (Intel Xeon).", "melt and quench of the insulator on the channel with PET-MAD, 10 runs (287 atoms): 905 to 2,246 s each on 16 vCPUs (AMD EPYC, Intel Xeon).", "r²SCAN relaxation of the stack in our DFT code, 10 runs (377 atoms): 560 to 1,309 s each on 16 vCPUs (Intel Xeon)."]}